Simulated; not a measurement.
{"formula": "Ca2Mg5Ag3", "space_group": "Cmc2_1", "property": "relaxed structure and formation energy", "method": {"name": "r²SCAN", "program": "dft", "known_error": "On alloys and other crystals with few anions or none in our tests, it missed measured formation enthalpies by 0.05 eV per atom and volumes by 1.5% on average. Its competing phases and elements may have used any of our builds. Put on one zero, their energies agreed within 0.13 meV per atom in nine of ten, but about one magnetic run in fifty ended in another state."}, "notes": ["A learned potential took the relaxation's first steps, and DFT finished it. No distortion of lower symmetry was looked for, except any that an order of spins or orbitals brings, so the crystal may be unstable against one.", "The hull is built from a list of measured and predicted phases of these elements, in the same method. Most of those were relaxed by a learned potential and then loosely by DFT, which in a few left the potential's cell as it was.", "In our tests the cohesive energies of 22 transition metals missed by 0.4 eV per atom on average, and a compound carries its elements' errors in proportion.", "The states at the Fermi level are averaged over about 0.1 eV.", "A label such as Ca1 counts that element's sites, in the structure's order.", "The formation energy is relative to fcc Ca, hcp Mg and fcc Ag.", "Our list of phases has no other structure of this formula, so none was compared."], "structure": {"cell": {"a": 4.549, "b": 27.484, "c": 7.497}, "sites": [["Ca", "4a", 0, 0.0241, 0], ["Ca", "4a", 0, 0.3239, 0.0721], ["Mg", "4a", 0, 0.0975, 0.3771], ["Mg", "4a", 0, 0.2086, 0.27], ["Mg", "4a", 0, 0.2086, 0.8787], ["Mg", "4a", 0, 0.3697, 0.5461], ["Mg", "4a", 0, 0.4436, 0.1733], ["Ag", "4a", 0, 0.1133, 0.7573], ["Ag", "4a", 0, 0.2655, 0.5749], ["Ag", "4a", 0, 0.4564, 0.7911]], "relaxed_in": "r²SCAN", "before_relaxation": {"source": "a calculated one from the Alexandria database", "space_group": "Cmc2_1", "cell": {"a": 4.603, "b": 27.577, "c": 7.499}, "sites": [["Ca", "4a", 0, 0.0231, 0], ["Ca", "4a", 0, 0.324, 0.0711], ["Mg", "4a", 0, 0.0982, 0.3737], ["Mg", "4a", 0, 0.2079, 0.2719], ["Mg", "4a", 0, 0.208, 0.8778], ["Mg", "4a", 0, 0.3709, 0.5435], ["Mg", "4a", 0, 0.4436, 0.1748], ["Ag", "4a", 0, 0.1128, 0.7569], ["Ag", "4a", 0, 0.2665, 0.5757], ["Ag", "4a", 0, 0.456, 0.7903]]}}, "values": {"formation_energy_eV_per_atom": -0.18, "energy_above_hull_meV_per_atom": 34, "cohesive_energy_eV_per_atom": 2.31, "band_gap_eV": 0.0, "states_at_fermi_level_per_eV_per_atom": 0.49, "unenhanced_sommerfeld_coefficient_mJ_per_K2_per_mol_of_atoms": 1.15, "density_g_per_cm3": 3.72, "volume_Å3_per_atom": 23.43, "magnetic_order": "none", "dimensions_of_bonding": 3, "is_polar": true, "nearest_neighbours_Å": {"Mg–Ag": 2.76, "Ca–Ag": 3.05}, "neighbours": {"Ca1": "5 Ag (1 at 3.05, 2 at 3.20 and 2 at 3.33 Å) and 8 Mg at 3.43 to 3.72 Å", "Ca2": "4 Ag (2 at 3.18 and 2 at 3.35 Å) and 10 Mg at 3.33 to 3.77 Å", "Mg1": "3 Ag (2 at 2.79 and 1 at 2.88 Å), 5 Mg (1 at 3.16, 2 at 3.37 and 2 at 3.49 Å) and 4 Ca (3 at 3.46 and 1 at 3.47 Å)", "Mg2": "3 Ag (1 at 2.77 and 2 at 2.80 Å), 6 Mg at 2.93 to 3.55 Å and 3 Ca (2 at 3.33 and 1 at 3.50 Å)", "Mg3": "4 Ag (1 at 2.76, 1 at 2.77 and 2 at 2.80 Å), 5 Mg (1 at 2.93, 2 at 3.32 and 2 at 3.37 Å) and 3 Ca (2 at 3.35 and 1 at 3.49 Å)", "Mg4": "4 Ag (1 at 2.87, 1 at 3.01 and 2 at 3.18 Å), 7 Mg at 3.37 to 3.55 Å and 3 Ca (2 at 3.72 and 1 at 3.77 Å)", "Mg5": "4 Ag (2 at 2.83 and 2 at 2.89 Å), 3 Mg (2 at 3.37 and 1 at 3.46 Å) and 5 Ca (1 at 3.38, 2 at 3.43 and 2 at 3.46 Å)", "Ag1": "6 Mg at 2.77 to 3.18 Å and 3 Ca (1 at 3.05 and 2 at 3.18 Å)", "Ag2": "7 Mg at 2.76 to 2.87 Å and 2 Ca at 3.35 Å", "Ag3": "5 Mg (2 at 2.79, 2 at 2.89 and 1 at 3.01 Å) and 4 Ca (2 at 3.20 and 2 at 3.33 Å)"}, "shortest_distances_of_other_pairs_Å": {"Ca–Ca": 3.98}, "lowest_mixture_of_other_formulas": [{"formula": "CaMg2Ag", "space_group": "Cmcm", "share_of_atoms": 0.4, "formation_energy_eV_per_atom": -0.213, "structure_is_from": "OQMD"}, {"formula": "Mg2Ag", "space_group": "Fd-3m", "share_of_atoms": 0.3, "formation_energy_eV_per_atom": -0.16, "structure_is_from": "Alexandria"}, {"formula": "CaMgAg", "space_group": "Pnma", "share_of_atoms": 0.3, "formation_energy_eV_per_atom": -0.267, "structure_is_from": "OQMD"}], "energy_above_that_mixture_meV_per_atom": 34}, "notes_on_the_results": {"notes": ["The relaxed crystal is itself among the listed phases, one from Alexandria.", "No lower state came from starting with parallel spins."]}, "run_times": {"relaxation_and_ground_state": ["The learned potential PET-MAD, first guess at the structure, which DFT may not use (20 atoms): 18 s on 4 vCPUs (Intel Xeon).", "r²SCAN single point, 2 runs (20 atoms): 29 s (80 k-points, light settings) and 1.7 min (20 k-points, spin-polarised) on 4 vCPUs (Intel Xeon).", "r²SCAN single point, 3 runs (20 atoms): from 30 s (288 k-points) to 35 s (80 k-points, spin-polarised, light settings) on 16 vCPUs (Intel Xeon), summing to 99 s.", "r²SCAN relaxation, 2 runs (20 atoms, 5 steps): 41 s (288 k-points) and 61 s (135 k-points) on 16 vCPUs.", "r²SCAN single point with band energies (20 atoms, 120 k-points, bands at 118 k-points): 41 s on 16 vCPUs (AMD EPYC).", "Together these used 74 vCPU-minutes."]}}